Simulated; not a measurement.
{"case": "F as an interstitial at the interface of PtSi(110) on Si(111)", "method": "The results below are calculated by density functional theory, and not measured. Each follows the name of its functional. The learned potential PET-MAD relaxed 333 starting structures. From its lowest, the roomiest holes and displacements of the best, r²SCAN in our DFT code (PAW, 500 eV, Gaussian smearing of 0.1 eV) relaxed 36 to 0.02 eV/Å on a shifted 3×2 k-mesh, and gave the listed sites' values on 6×4. The slab has a dipole correction. Its two ends are held, at the distance that PET-MAD's relaxation or else the clean cell gave, unless r²SCAN's stress across it was over 0.3 GPa and so reset that. HSE06, also in our DFT code, ran on the whole cell at r²SCAN's structures. Its value is its difference from r²SCAN on 3×2, added to r²SCAN's. Taking that on 2×1 instead moves the energies and shifts that are given by up to 0.04 eV. For 4 of HSE06's sites our DFT code warned that a state with a gap or unpaired electrons might lie lower, which wasn't pursued. Band edges are the bulk crystal's in the same functional, placed in the cell by the potential at its atoms. For the lower density, only each region's lowest site, and any undistorted rival of a distorted one, were relaxed again by r²SCAN in a wider cell, with spin where they had it and values on 3×3. The meshes leave a change of under about 0.03 eV between the densities unresolved. A site has spin only where a moment is given. Nothing has spin–orbit coupling.", "check_against_measurements": "This method failed its check against measurements: r²SCAN missed 14 segregation and partition energies at silicides and germanides by 0.46 eV (root mean square), against 0.28 eV for guessing zero, though nearly all of those rest on one study each and about half weren't at equilibrium. Its shifts at the lowest site missed 22 measured changes in the effective barrier, mostly at unknown densities of dopant, by 0.26 eV, against 0.29 eV for guessing no change, and had the right sign for only 11 of the 15 that were 0.1 eV or more. No measurement tested the segregation energy from the semiconductor's interior, which site is lowest, the barriers themselves, or any value in HSE06 or at the lower density.", "numerical_checks": "In 24 cases at contacts, r²SCAN single points in VASP came within 0.08 eV of our DFT code's for one segregation energy each and any shift, and a finer k-mesh moved those by up to 0.04 eV. A longer search found no lower site for that energy but for a form of Se in Si that only a dense sheet can take. A slab thinner by a fifth moved four dopants' energies at one contact by up to 0.07 eV from the semiconductor's interior and 0.13 eV from the metal's.", "limits": "This is one ordered interface at 0 K, with one dopant atom in each cell. It has no steps, dislocations, vacancies, clusters or second phases, which can dominate a real sample, and nothing tests whether so much of the dopant would dissolve.", "interface": "Calculated figures here are r²SCAN's, unless another method is named. PtSi (MnP type, space group Pnma, with a = 5.61, b = 3.61 and c = 5.95 Å before straining) is laid with its (110) face on Si(111), and its [0 0 1] direction along the semiconductor's [1 0 −1]. The semiconductor has r²SCAN's own lattice, and the contact is strained to fit it, by −2.9% along that direction and −0.1% across it. That leaves it under a mean compression of 2.8 GPa, which a relaxed film lacks. That stress raises a dopant's energy inside the contact by about 0.09 eV for each 5 Å³ that it adds, and does the opposite for one that shrinks the crystal. This orientation was picked because it fits a small cell, and needn't be the one in which a real film grows. Inside the contact, atoms have relaxed 0.09 Å (root mean square) off the strained crystal's sites. The Si ends in a plane of 6 Si. The next plane has 6 Si, and the one over it 5 Pt. At the interface, 3 Si and 1 Pt lie off the contact's own sites, and are counted with it. The bonds from the semiconductor to the contact, up to 1.2 times the sum of the covalent radii, are 6 Si–Si of 2.29 to 2.46 Å. The contact lacks 1 Pt, whose site 3.7 Å over the boundary is empty. The slab has 29 Å of the semiconductor under 16 Å of the contact. The contact's far face is held on the strained crystal's sites, and is bare. Hydrogen closes every bond of the semiconductor's far face. The learned potential PET-MAD searched over where each crystal ends and how the two lie, with single atoms of Pt and Si added or removed, and r²SCAN relaxed 10 of its lowest structures. The lowest of those was taken. Short anneals with that potential then found no lower arrangement of the same atoms, and in r²SCAN another is only 0.17 eV higher. The search may have missed a lower structure, and kept only abrupt ones, so any mixing or further reaction of the two crystals is left out. The structure wasn't compared with a measured one.", "definitions": "The segregation energy is that of the cell with F on the lowest site found at the interface, less that with it on the lowest found in one side's interior, both as an interstitial. It is negative where the dopant prefers the interface, which reaches from about 3.1 Å under the boundary to 3.6 Å over it. The boundary is the height at which Si, below, meets PtSi. The energies in sites count from that lowest site at the interface. Every cell is neutral and has one dopant, so in an interior too the dopants form a sheet. Its carriers can pass to the other side, 1 to 2 nm away, so that reference isn't a bulk crystal's at a set Fermi level. The shift is the doped cell's barrier for electrons less the clean cell's, from the electrostatic potential at the deep atoms of each side, so that it includes any band bending in the first 1 to 2 nm. The barrier for holes changes by as much the other way. A barrier lies between the Fermi level and a band edge of bulk Si, and is negative where the Fermi level is in that band. F was also tried in place of Pt or Si, with DFT only where the potential put that near the lowest. Sites that replace different atoms are compared at the chemical potentials that the crystals Si and PtSi set.", "warnings": ["Some of these results are doubtful; see the notes after them."], "dopant_density_in_1e14_per_cm2": 1.3, "segregation_energy_eV": {"from the interior of Si": {"r2SCAN": -1.72, "HSE06": -1.68}, "from the interior of PtSi": {"r2SCAN": -2.68, "HSE06": -2.97}}, "electron_barrier_shift_eV": {"r2SCAN": 0.02, "HSE06": 0.03}, "lowest_site_at_the_interface": {"relaxed_in": "r2SCAN", "place": "the interface", "sort": "as an interstitial", "height_over_the_boundary_A": 0.7, "neighbours": "1 Si at 1.65 Å"}, "partition_energy_eV": {"inside PtSi less inside Si": {"r2SCAN": 0.96, "HSE06": 1.29}}, "barriers_eV": {"r2SCAN": {"clean": {"for electrons": 0.39, "for holes": 0.38}, "doped": {"for electrons": 0.41, "for holes": 0.36}}, "HSE06": {"clean": {"for electrons": 0.56, "for holes": 0.59}, "doped": {"for electrons": 0.59, "for holes": 0.56}}}, "at_a_lower_density_in_r2SCAN": {"dopant_density_in_1e14_per_cm2": 0.65, "segregation_energy_eV": {"from the interior of Si": -1.67, "from the interior of PtSi": -2.71}, "electron_barrier_shift_eV": 0.05, "neighbours_at_the_interface": "1 Si at 1.65 Å"}, "over_all_sorts_of_site_in_r2SCAN": {"lowest_sort": {"at the interface": "in place of Pt", "inside Si": "as an interstitial", "inside PtSi": "in place of Pt"}, "segregation_energy_eV": {"from the interior of Si": -2.22, "from the interior of PtSi": -2.03}, "electron_barrier_shift_eV": -0.01}, "sites": [{"relaxed_in": "r2SCAN", "place": "the interior of Si", "sort": "as an interstitial", "height_over_the_boundary_A": -15.7, "neighbours": "2 Si at 1.76 Å", "counts_as_the_interface": false, "energy_eV": {"r2SCAN": 1.72, "HSE06": 1.68}, "raises_the_upper_ends_levels_against_the_lowers_by_eV": {"r2SCAN": 0.45}}, {"relaxed_in": "r2SCAN", "place": "the interior of Si", "sort": "as an interstitial", "height_over_the_boundary_A": -14.4, "neighbours": "2 Si at 1.76 Å", "counts_as_the_interface": false, "energy_eV": {"r2SCAN": 1.83}, "raises_the_upper_ends_levels_against_the_lowers_by_eV": {"r2SCAN": 0.4}}, {"relaxed_in": "r2SCAN", "place": "the interface", "sort": "as an interstitial", "height_over_the_boundary_A": 0.7, "neighbours": "1 Si at 1.65 Å", "counts_as_the_interface": true, "energy_eV": {"r2SCAN": 0.0, "HSE06": 0.0}, "electron_barrier_shift_eV": {"r2SCAN": 0.02, "HSE06": 0.03}}, {"relaxed_in": "r2SCAN", "place": "the interface", "sort": "as an interstitial", "height_over_the_boundary_A": 0.7, "neighbours": "1 Si at 1.68 Å", "counts_as_the_interface": true, "energy_eV": {"r2SCAN": 0.09}, "electron_barrier_shift_eV": {"r2SCAN": 0.15}}, {"relaxed_in": "r2SCAN", "place": "the interface", "sort": "as an interstitial", "height_over_the_boundary_A": 0.8, "neighbours": "1 Si at 1.68 Å", "counts_as_the_interface": true, "energy_eV": {"r2SCAN": 0.08, "HSE06": 0.06}, "electron_barrier_shift_eV": {"r2SCAN": 0.15, "HSE06": 0.18}}, {"relaxed_in": "r2SCAN", "place": "the interface", "sort": "as an interstitial", "height_over_the_boundary_A": 0.9, "neighbours": "1 Si at 1.66 Å", "largest_move_of_another_atom_A": 0.9, "counts_as_the_interface": true, "energy_eV": {"r2SCAN": 0.1}, "electron_barrier_shift_eV": {"r2SCAN": 0.08}}, {"relaxed_in": "r2SCAN", "place": "the interface", "sort": "in place of Pt", "height_over_the_boundary_A": 0.9, "neighbours": "1 Si at 1.64 Å", "replaces_atom": 133, "moved_off_that_site_A": 1.9, "counts_as_the_interface": true, "energy_eV": {"r2SCAN": -0.5, "HSE06": -0.55}, "electron_barrier_shift_eV": {"r2SCAN": -0.01, "HSE06": 0.0}}, {"relaxed_in": "r2SCAN", "place": "the interior of PtSi", "sort": "as an interstitial", "height_over_the_boundary_A": 8.1, "neighbours": "1 Si at 1.60 Å", "largest_move_of_another_atom_A": 0.8, "counts_as_the_interface": false, "energy_eV": {"r2SCAN": 2.68, "HSE06": 2.97}}, {"relaxed_in": "r2SCAN", "place": "the interior of PtSi", "sort": "as an interstitial", "height_over_the_boundary_A": 8.2, "neighbours": "1 Si at 1.60 Å", "largest_move_of_another_atom_A": 0.8, "counts_as_the_interface": false, "energy_eV": {"r2SCAN": 2.8}}, {"relaxed_in": "r2SCAN", "place": "the interior of PtSi", "sort": "in place of Pt", "height_over_the_boundary_A": 8.7, "neighbours": "2 Si at 1.78 to 1.80 Å", "replaces_atom": 188, "moved_off_that_site_A": 1.0, "counts_as_the_interface": false, "energy_eV": {"r2SCAN": 1.54}}, {"relaxed_in": "r2SCAN", "place": "the interior of PtSi", "sort": "in place of Pt", "height_over_the_boundary_A": 9.5, "neighbours": "2 Si at 1.78 to 1.82 Å", "replaces_atom": 189, "moved_off_that_site_A": 1.1, "counts_as_the_interface": false, "energy_eV": {"r2SCAN": 1.59}}], "change_in_an_electrons_potential_energy": {"about": "In r²SCAN, with the dopant on that lowest site: the median over the other atoms in slices of 4 Å, against the deep atoms of Si.", "height_over_the_boundary_A": [-30, -27, -23, -18, -14, -10, -6, -2, 2, 6, 10, 14, 16], "eV": [0.0, 0.0, 0.0, 0.0, 0.0, 0.0, 0.0, 0.02, -0.03, -0.02, -0.02, -0.02, -0.03]}, "structures": {"about": "Cartesian positions in Å, both relaxed in r²SCAN. The doped one has the lowest site at the interface, and began from PET-MAD's relaxed structure. Atoms count from 1.", "cell": [[0.0, 6.6678, 0.0], [-11.5489, 0.0, 0.0], [0.0, 0.0, 61.2814]], "boundary_z": 38.18, "held_atoms": [1, 2, 8, 9, 15, 16, 22, 23, 29, 30, 36, 37, 43, 44, 45, 46, 47, 48, 179, 180, 181, 182, 183, 184, 185, 203, 204, 205, 206, 207, 208, 209], "clean": ["Si -3.852 2.207 7.995", "Si -1.927 3.318 8.755", "Si -1.927 3.312 11.110", "Si -0.002 4.423 11.896", "Si -0.003 4.419 14.253", "Si -9.627 5.529 15.039", "Si -9.627 5.525 17.397", "Si -5.777 5.540 7.995", "Si -3.852 6.652 8.755", "Si -3.852 6.646 11.109", "Si -1.927 1.089 11.896", "Si -1.927 1.085 14.253", "Si -0.003 2.195 15.039", "Si -0.003 2.191 17.397", "Si -0.002 2.207 7.995", "Si -9.627 3.318 8.755", "Si -9.627 3.312 11.110", "Si -7.702 4.423 11.896", "Si -7.702 4.419 14.253", "Si -5.777 5.529 15.039", "Si -5.777 5.525 17.396", "Si -1.927 5.540 7.995", "Si -0.002 6.652 8.755", "Si -0.002 6.646 11.110", "Si -9.627 1.089 11.896", "Si -9.627 1.085 14.253", "Si -7.702 2.195 15.039", "Si -7.702 2.191 17.397", "Si -7.702 2.207 7.995", "Si -5.777 3.318 8.755", "Si -5.777 3.312 11.109", "Si -3.852 4.423 11.896", "Si -3.852 4.419 14.253", "Si -1.927 5.529 15.039", "Si -1.928 5.524 17.397", "Si -9.627 5.540 7.995", "Si -7.702 6.652 8.755", "Si -7.702 6.646 11.109", "Si -5.777 1.089 11.896", "Si -5.777 1.085 14.253", "Si -3.852 2.195 15.040", "Si -3.852 2.191 17.397", "H -3.852 2.207 6.500", "H -5.777 5.540 6.500", "H -0.002 2.207 6.500", "H -1.927 5.540 6.500", "H -7.702 2.207 6.500", "H -9.627 5.540 6.500", "Si -7.702 6.635 18.183", "Si -7.702 6.631 20.540", "Si -5.777 1.074 21.326", "Si -5.777 1.070 23.684", "Si -3.851 2.179 24.472", "Si -3.851 2.175 26.831", "Si -1.925 3.284 27.621", "Si -1.924 3.279 29.981", "Si 0.004 4.394 30.771", "Si -11.539 4.393 33.133", "Si -9.615 5.519 33.952", "Si -9.627 3.301 18.183", "Si -9.627 3.297 20.540", "Si -7.703 4.408 21.327", "Si -7.704 4.404 23.685", "Si -5.777 5.514 24.467", "Si -5.777 5.509 26.823", "Si -3.851 6.616 27.610", "Si -3.850 6.608 29.966", "Si -1.942 1.057 30.776", "Si -1.953 1.049 33.141", "Si 0.000 2.147 33.860", "Si -3.852 6.635 18.182", "Si -3.853 6.630 20.540", "Si -1.928 1.072 21.326", "Si -1.929 1.067 23.684", "Si -0.005 2.177 24.469", "Si -0.006 2.171 26.826", "Si -9.632 3.282 27.608", "Si -9.634 3.276 29.962", "Si -7.717 4.388 30.742", "Si -7.726 4.386 33.095", "Si -5.800 5.490 33.830", "Si -5.777 3.302 18.183", "Si -5.777 3.298 20.541", "Si -3.852 4.407 21.327", "Si -3.851 4.403 23.685", "Si -1.926 5.512 24.473", "Si -1.924 5.507 26.831", "Si -0.005 6.621 27.628", "Si -0.005 6.619 29.991", "Si -9.616 1.056 30.761", "Si -9.601 1.056 33.121", "Si -7.660 2.169 33.891", "Si -0.003 6.635 18.183", "Si -0.003 6.630 20.540", "Si -9.628 1.073 21.326", "Si -9.628 1.068 23.683", "Si -7.704 2.179 24.467", "Si -7.705 2.174 26.823", "Si -5.781 3.285 27.606", "Si -5.785 3.281 29.960", "Si -3.858 4.380 30.748", "Si -3.864 4.368 33.101", "Si -1.943 5.473 33.883", "Si -1.927 3.301 18.183", "Si -1.927 3.296 20.541", "Si -0.003 4.407 21.327", "Si -0.002 4.402 23.685", "Si -9.629 5.514 24.474", "Si -9.629 5.510 26.834", "Si -7.700 6.620 27.612", "Si -7.696 6.616 29.969", "Si -5.766 1.061 30.747", "Si -5.752 1.060 33.101", "Si -3.867 2.178 33.982", "Si -9.608 5.521 36.344", "Si -7.639 -0.007 37.115", "Si -6.951 -0.052 39.418", "Si -0.013 2.095 36.195", "Si -9.594 3.217 36.851", "Si -9.608 3.187 39.135", "Si -5.817 5.487 36.163", "Si -3.903 6.565 36.942", "Si -4.335 6.084 39.184", "Si -7.605 2.176 36.253", "Si -5.792 3.370 37.217", "Si -5.982 4.201 39.527", "Si -1.959 5.430 36.228", "Si -0.075 6.554 37.040", "Si -0.489 6.509 39.362", "Si -3.883 2.185 36.387", "Si -1.878 3.214 37.075", "Si -1.465 3.092 39.383", "Pt -2.300 5.265 40.411", "Pt -11.103 1.701 40.481", "Pt -11.180 4.496 40.274", "Pt -1.723 0.755 42.190", "Si -10.027 6.392 41.382", "Si -0.925 4.777 42.452", "Si -3.075 2.366 40.935", "Pt -2.536 3.163 43.430", "Pt -11.073 6.275 43.600", "Pt -10.482 2.125 44.845", "Pt -1.793 5.397 45.136", "Si -9.821 4.526 44.544", "Si -1.192 2.918 45.481", "Si -3.062 0.546 44.104", "Si -0.095 2.467 42.759", "Pt -8.281 4.800 40.372", "Pt -5.227 1.336 40.470", "Pt -4.718 3.984 41.656", "Pt -7.609 0.552 41.910", "Si -3.901 6.458 41.647", "Si -6.941 4.788 42.402", "Si -8.968 2.427 41.285", "Pt -8.206 3.086 43.467", "Pt -5.358 6.225 43.523", "Pt -4.724 2.067 44.913", "Pt -7.555 5.384 45.150", "Si -4.067 4.538 44.557", "Si -6.956 2.919 45.561", "Si -8.841 0.473 44.016", "Si -5.951 2.148 42.805", "Pt -2.478 1.158 46.547", "Pt -11.125 4.328 46.629", "Pt -10.481 0.140 48.031", "Pt -1.800 3.454 48.199", "Si -9.838 2.607 47.628", "Si -1.174 0.973 48.625", "Si -3.079 5.241 47.151", "Si -0.178 0.328 45.985", "Pt -2.472 5.855 49.625", "Pt -11.104 2.452 49.676", "Pt -10.495 4.821 51.179", "Pt -1.780 1.503 51.172", "Si -9.821 0.681 50.695", "Si -1.231 5.729 51.818", "Si -3.085 3.313 50.243", "Si -0.193 5.005 49.117", "Pt -2.461 3.920 52.719", "Pt -11.122 0.528 52.673", "Pt -10.461 2.881 54.221", "Pt -1.799 6.273 54.267", "Si -9.849 5.413 53.706", "Si -1.187 3.741 54.781", "Si -3.072 1.388 53.234", "Si -0.204 3.002 52.306", "Pt -8.269 1.156 46.547", "Pt -5.337 4.373 46.639", "Pt -4.711 0.131 48.035", "Pt -7.574 3.476 48.182", "Si -4.054 2.616 47.614", "Si -6.973 0.978 48.618", "Si -8.885 5.240 47.133", "Si -5.983 0.302 45.994", "Pt -8.251 5.853 49.632", "Pt -5.331 2.438 49.654", "Pt -4.718 4.812 51.173", "Pt -7.555 1.508 51.166", "Si -4.046 0.677 50.688", "Si -7.005 5.729 51.817", "Si -8.861 3.320 50.239", "Si -5.976 5.006 49.134", "Pt -8.235 3.920 52.719", "Pt -5.348 0.528 52.673", "Pt -4.686 2.881 54.221", "Pt -7.574 6.273 54.267", "Si -4.074 5.413 53.706", "Si -6.962 3.741 54.781", "Si -8.847 1.388 53.234", "Si -5.978 3.001 52.304"], "doped": ["Si -3.852 2.207 7.922", "Si -1.927 3.318 8.682", "Si -1.919 3.311 11.038", "Si 0.007 4.421 11.826", "Si 0.013 4.415 14.183", "Si -9.610 5.525 14.970", "Si -9.604 5.519 17.329", "Si -5.777 5.540 7.922", "Si -3.852 6.652 8.682", "Si -3.844 6.645 11.038", "Si -1.918 1.087 11.826", "Si -1.912 1.081 14.184", "Si 0.014 2.191 14.971", "Si 0.020 2.185 17.329", "Si -0.002 2.207 7.922", "Si -9.626 3.318 8.682", "Si -9.618 3.311 11.038", "Si -7.693 4.421 11.826", "Si -7.686 4.415 14.183", "Si -5.761 5.525 14.970", "Si -5.754 5.519 17.329", "Si -1.927 5.540 7.922", "Si -0.002 6.652 8.682", "Si 0.006 6.645 11.038", "Si -9.618 1.087 11.826", "Si -9.611 1.081 14.184", "Si -7.685 2.191 14.971", "Si -7.679 2.185 17.329", "Si -7.702 2.207 7.922", "Si -5.777 3.318 8.682", "Si -5.769 3.311 11.038", "Si -3.843 4.421 11.826", "Si -3.837 4.415 14.183", "Si -1.911 5.525 14.970", "Si -1.905 5.519 17.329", "Si -9.626 5.540 7.922", "Si -7.702 6.652 8.682", "Si -7.694 6.645 11.038", "Si -5.768 1.087 11.826", "Si -5.762 1.081 14.184", "Si -3.836 2.191 14.971", "Si -3.830 2.185 17.330", "H -3.852 2.207 6.427", "H -5.777 5.540 6.427", "H -0.002 2.207 6.427", "H -1.927 5.540 6.427", "H -7.701 2.207 6.427", "H -9.626 5.540 6.427", "Si -7.678 6.629 18.116", "Si -7.672 6.623 20.474", "Si -5.745 1.066 21.261", "Si -5.739 1.060 23.619", "Si -3.811 2.167 24.408", "Si -3.804 2.159 26.767", "Si -1.880 3.271 27.559", "Si -1.873 3.264 29.921", "Si 0.053 4.390 30.696", "Si -11.485 4.396 33.053", "Si -9.530 5.496 33.828", "Si -9.603 3.295 18.116", "Si -9.597 3.290 20.475", "Si -7.672 4.400 21.263", "Si -7.666 4.395 23.622", "Si -5.738 5.504 24.405", "Si -5.731 5.497 26.762", "Si -3.807 6.602 27.558", "Si -3.802 6.589 29.918", "Si -1.896 1.043 30.725", "Si -1.909 1.034 33.094", "Si 0.046 2.156 33.767", "Si -3.829 6.629 18.116", "Si -3.822 6.622 20.474", "Si -1.896 1.064 21.261", "Si -1.890 1.057 23.619", "Si 0.034 2.169 24.404", "Si 0.040 2.164 26.761", "Si -9.584 3.274 27.543", "Si -9.580 3.270 29.897", "Si -7.649 4.370 30.667", "Si -7.641 4.361 33.014", "Si -5.729 5.473 33.782", "Si -5.753 3.296 18.117", "Si -5.747 3.290 20.476", "Si -3.820 4.399 21.263", "Si -3.813 4.392 23.622", "Si -1.888 5.503 24.411", "Si -1.881 5.496 26.772", "Si 0.039 6.615 27.563", "Si 0.042 6.615 29.926", "Si -9.564 1.050 30.693", "Si -9.549 1.051 33.049", "Si -7.614 2.153 33.847", "Si 0.021 6.629 18.115", "Si 0.028 6.623 20.473", "Si -9.596 1.065 21.261", "Si -9.590 1.060 23.619", "Si -7.664 2.170 24.405", "Si -7.657 2.164 26.762", "Si -5.728 3.272 27.543", "Si -5.720 3.263 29.897", "Si -3.800 4.360 30.708", "Si -3.797 4.339 33.072", "Si -1.884 5.462 33.855", "Si -1.904 3.295 18.117", "Si -1.897 3.289 20.475", "Si 0.029 4.400 21.263", "Si 0.035 4.394 23.622", "Si -9.590 5.507 24.412", "Si -9.584 5.503 26.773", "Si -7.652 6.610 27.553", "Si -7.641 6.605 29.912", "Si -5.712 1.050 30.703", "Si -5.697 1.046 33.065", "Si -3.813 2.148 33.980", "Si -9.466 5.487 36.190", "Si -7.553 -0.045 37.044", "Si -6.946 -0.045 39.367", "Si 0.042 2.120 36.091", "Si -9.555 3.215 36.801", "Si -9.735 3.365 39.082", "Si -5.726 5.461 36.116", "Si -3.837 6.496 37.012", "Si -4.507 5.967 39.240", "Si -7.564 2.154 36.219", "Si -5.759 3.351 37.173", "Si -6.064 3.942 39.568", "Si -1.868 5.426 36.212", "Si 0.122 6.558 36.822", "Si -0.262 6.785 39.097", "Si -3.836 2.134 36.412", "Si -1.820 3.204 37.051", "Si -1.380 3.178 39.371", "Pt -2.482 4.958 40.796", "Pt -11.060 1.874 40.470", "Pt -11.272 4.770 40.160", "Pt -1.727 0.823 42.115", "Si -10.003 6.524 41.364", "Si -0.894 4.726 42.532", "Si -3.075 2.484 40.916", "Pt -2.550 3.095 43.569", "Pt -11.092 6.335 43.545", "Pt -10.500 2.096 44.953", "Pt -1.820 5.458 45.053", "Si -9.851 4.573 44.507", "Si -1.218 2.893 45.561", "Si -3.082 0.585 44.051", "Si -0.083 2.453 42.817", "Pt -8.273 4.776 40.335", "Pt -5.280 1.538 40.313", "Pt -4.831 3.871 41.936", "Pt -7.639 0.578 41.767", "Si -3.896 6.651 41.520", "Si -7.029 4.791 42.446", "Si -8.926 2.555 41.300", "Pt -8.263 3.055 43.566", "Pt -5.369 6.335 43.339", "Pt -4.740 1.978 45.081", "Pt -7.564 5.466 45.022", "Si -4.113 4.600 44.440", "Si -6.976 2.901 45.607", "Si -8.853 0.535 43.941", "Si -6.034 2.085 42.914", "Pt -2.482 1.093 46.650", "Pt -11.145 4.400 46.559", "Pt -10.493 0.087 48.121", "Pt -1.818 3.495 48.107", "Si -9.854 2.649 47.580", "Si -1.184 0.944 48.676", "Si -3.097 5.270 47.100", "Si -0.189 0.295 46.034", "Pt -2.482 5.824 49.692", "Pt -11.119 2.483 49.606", "Pt -10.507 4.793 51.204", "Pt -1.780 1.527 51.151", "Si -9.836 0.710 50.686", "Si -1.230 5.729 51.837", "Si -3.086 3.327 50.204", "Si -0.223 4.975 49.149", "Pt -2.461 3.920 52.719", "Pt -11.122 0.528 52.674", "Pt -10.461 2.881 54.221", "Pt -1.799 6.273 54.267", "Si -9.849 5.413 53.706", "Si -1.187 3.741 54.781", "Si -3.072 1.388 53.234", "Si -0.213 2.998 52.316", "Pt -8.283 1.110 46.655", "Pt -5.352 4.459 46.510", "Pt -4.720 0.071 48.145", "Pt -7.583 3.538 48.100", "Si -4.085 2.654 47.536", "Si -6.980 0.959 48.671", "Si -8.885 5.287 47.064", "Si -6.008 0.255 46.081", "Pt -8.260 5.826 49.701", "Pt -5.341 2.482 49.574", "Pt -4.728 4.782 51.208", "Pt -7.552 1.536 51.140", "Si -4.063 0.709 50.676", "Si -7.002 5.729 51.839", "Si -8.864 3.334 50.199", "Si -6.000 4.982 49.177", "Pt -8.235 3.920 52.719", "Pt -5.348 0.528 52.674", "Pt -4.686 2.881 54.221", "Pt -7.573 6.273 54.267", "Si -4.074 5.413 53.706", "Si -6.962 3.741 54.781", "Si -8.847 1.388 53.234", "Si -5.986 2.998 52.318", "F -1.866 7.061 38.828"]}, "notes_on_the_results": {"warnings": ["At the interface r²SCAN puts F 0.50 eV lower in place of Pt, so the main values aren't those of its lowest site.", "In r²SCAN a site at the interface is only 0.08 eV over the interface's lowest and gives a shift of +0.15 eV, so the shift hangs on which is taken.", "In r²SCAN a site at the interface is only 0.09 eV over the interface's lowest and gives a shift of +0.15 eV, so the shift hangs on which is taken.", "Inside PtSi, r²SCAN puts F 1.14 eV lower in place of Pt, so the main value from there isn't counted from its lowest site."]}, "run_times": ["r²SCAN relaxation in our DFT code, 47 runs (210 to 211 atoms): 226 to 953 s each on 16 vCPUs (AMD EPYC, Intel Xeon).", "search of the dopant's sites with the learned potential PET-MAD (210 atoms): 816 s on 16 vCPUs (Intel Xeon).", "r²SCAN single point in our DFT code, 28 runs (2 to 211 atoms): 3 to 811 s each on 16 vCPUs (AMD EPYC, Intel Xeon).", "run in our DFT code that needed a larger machine, 2 runs (211 atoms): 1,002 to 1,017 s each on 16 vCPUs (AMD EPYC).", "r²SCAN relaxation in our DFT code, 6 runs (211 to 421 atoms): 558 to 785 s each on 32 vCPUs (AMD EPYC).", "HSE06 single point in our DFT code, 6 runs (210 to 211 atoms): 323 to 389 s each on 32 vCPUs (AMD EPYC).", "HSE06 single point in our DFT code, 7 runs (2 to 211 atoms): 7 to 345 s each on 16 vCPUs (AMD EPYC, Intel Xeon).", "HSE06 single point in our DFT code (8 atoms): 89 s on 16 vCPUs (AMD EPYC).", "r²SCAN single point in our DFT code, 4 runs (420 to 421 atoms): 412 to 599 s each on 32 vCPUs (AMD EPYC).", "r²SCAN band edges of a bulk crystal in our DFT code, 2 runs (2 atoms): 5 s each on 16 vCPUs (AMD EPYC).", "HSE06 band edges of a bulk crystal in our DFT code (2 atoms): 7 s on 16 vCPUs (AMD EPYC)."]}